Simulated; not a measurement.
{"formula": "K3IrH6", "space_group": "Fm-3m", "property": "orbital make-up of the electronic states", "method": {"name": "r²SCAN, with Löwdin's projections of the states", "program": "our DFT code", "known_error": "In our tests on 61 crystals, our DFT code and VASP agreed within 0.05 eV on a centre and 1 point on a share nine times in ten, but another choice of orbitals often changes a share by 10 to 60% of itself, and typically moves a centre by 0.1 eV, or by 0.3 for an early metal's d and 0.7 for a metal's p."}, "notes": ["Our DFT code projects the states on free atoms' orbitals, made orthogonal by Löwdin's method, and our own script averages over energy, so counts and shares are approximate.", "A shell's centre is the mean energy of the middle 80% of its filled states, over all its element's atoms, and its marks are the means around their 10% and 90% points. Its count includes its share of the bonds, so a formally empty shell has one too.", "Energies are from the valence-band top, and states are counted down to −12 eV, or −17 for K 3p. A shell may have gaps between its marks, so its centre is a mean and needn't be a level. Weight in a distant band can pull a mark far out, and the centre too.", "The shares of the highest filled and the lowest empty state are means over any states that are degenerate with them. Those within 0.3 eV can differ, since a flatter band nearby can outweigh that state.", "These states are calculated without spin–orbit coupling, which would split Ir 5d.", "The remaining notes are on the crystal's structure and ground state.", "The gap in r²SCAN is typically 20 to 30% too narrow, by our tests.", "With spin–orbit coupling a gap in r²SCAN is usually too narrow, so it needn't be nearer the real one than the gap without."], "caution": "Some of these results are doubtful; see the notes after them.", "structure": {"cell": {"a": 8.332}, "sites": [["K", "4a", 0, 0, 0], ["K", "8c", 0.25, 0.25, 0.25], ["Ir", "4b", 0.5, 0.5, 0.5], ["H", "24e", 0.2995, 0, 0]], "relaxed_in": "r²SCAN", "starting_structure": "a calculated one from the Alexandria database"}, "values": {"filled_shells": {"K 3p": {"electrons_per_atom": 6.0, "centre_eV": -13.25, "lower_mark_eV": -13.8, "upper_mark_eV": -13.0}, "Ir 5d": {"electrons_per_atom": 8.1, "centre_eV": -0.96, "lower_mark_eV": -3.9, "upper_mark_eV": 0.0}, "H 1s": {"electrons_per_atom": 1.3, "centre_eV": -2.28, "lower_mark_eV": -5.0, "upper_mark_eV": -1.2}}, "shares_within_0.3_eV_of_the_valence_band_top_percent": {"Ir 5d": 97, "H 1s": 1, "the rest": 3}, "shares_within_0.3_eV_of_the_conduction_band_bottom_percent": {"Ir 5d": 26, "H 1s": 21, "the rest": 53}, "shares_of_the_highest_filled_state_percent": {"Ir 5d": 98, "the rest": 2}, "shares_of_the_lowest_empty_state_percent": {"Ir 5d": 27, "H 1s": 18, "the rest": 55}}, "ground_state": {"method": "r²SCAN", "program": "our DFT code", "energy_above_hull_meV_per_atom": 0, "magnetic_order": "none"}, "notes_on_the_results": {"notes": ["The highest energy at which K 3p holds most of the states is −12.94 eV, and the next band begins 7.20 eV above that.", "The rest of the states lies in shells that aren't named, such as most elements' outer s, or in no orbital, as between the atoms. At the conduction-band bottom it is so large that the named shells are a poor description. Most metals' empty p shells aren't projected on, so their neighbours' counts and shares take in part of that weight."]}, "run_times": {"this_property": ["Our DFT code, r²SCAN single point with density of states (10 atoms, 5×5×5 k-mesh, 12×12×12 k-mesh for the density of states): 3 s on 16 vCPUs (AMD EPYC)."]}}